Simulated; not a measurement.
{"formula": "ScAl3C3", "space_group": "P6_3/mmc", "property": "point defect", "of": {"defect": "Al on Sc's site"}, "method": {"name": "r²SCAN supercell at one k-point, searched from several starting structures in PBEsol, corrected for its size, and set against HSE06's band edges", "program": "VASP 6.6.1, with our DFT code for the band edges and the permittivity, and pydefect 0.10.1 for the correction", "known_error": "This sort of defect wasn't checked systematically, but donors' levels deeper than 0.1 eV were 0.4 eV from measured ones on average, and anion vacancies' 0.6 eV; formation energies were 0.5 eV off for Schottky and Frenkel pairs, nearly all in halides, and a like calculation of neutral oxygen vacancies was 0.8 eV off."}, "notes": ["Charges from +2 to −2 were calculated, in a supercell of 126 atoms whose images lie 10.0 Å apart. There, at one mean-value k-point, away from Γ, VASP relaxed 13 defect structures with PBEsol, and then, with r²SCAN, the best at each charge that the defect held. A relaxation stops, often at its first step in the second functional, once it is predicted to gain under 4 meV more in the first or 8 meV in the second, and that gain is counted. One that runs out of steps may have up to 50 meV left. The size correction (after Kumagai and Oba) uses a static permittivity of 22 to over 200 by axis.", "An electron that might trap itself beside it wasn't sought. Only the nearest neighbours are listed, so longer bonds may be left out.", "The remaining notes are on the crystal's structure and ground state.", "In an intermetallic compound, boride, carbide or silicide of a transition metal, the gap in r²SCAN can be too wide as well as too narrow."], "values": {"host_band_gap_eV": 0.74, "stable_charges": [0], "transition_levels": [], "formation_energy_with_fermi_level_at_valence_band_top_eV": {"0": 0.86}, "formation_energy_with_fermi_level_in_mid_gap_eV": 0.86, "growth_for_these_energies": {"favours_the_defect": "most", "chemical_potentials_from_elements_at_0_K_eV": {"Al": 0.0, "Sc": -1.9}, "in_equilibrium_with": ["solid Al₄C₃ from the Materials Project"]}, "opposite_growth": {"chemical_potentials_from_elements_at_0_K_eV": {"Al": -0.3, "Sc": -1.03}, "in_equilibrium_with": ["solid Sc₂Al₂C₃ from our own calculations"], "adds_to_formation_energy_eV": 1.16}}, "structure": {"cell": {"a": 3.346, "c": 16.722}, "sites": [["Sc", "2a", 0, 0, 0], ["Al", "2c", "1/3", "2/3", 0.25], ["Al", "4f", "1/3", "2/3", 0.6295], ["C", "2d", "1/3", "2/3", 0.75], ["C", "4f", "1/3", "2/3", 0.0869]], "relaxed_in": "r²SCAN", "starting_structure": "a measured one from the Crystallography Open Database"}, "ground_state": {"method": "r²SCAN", "program": "our DFT code", "energy_above_hull_meV_per_atom": 0, "magnetic_order": "none"}, "notes_on_the_results": {"notes": ["Aligned by the mean electrostatic potential, HSE06's valence-band top lies 0.35 eV below r²SCAN's, and its conduction-band bottom 0.10 eV above r²SCAN's, whose gap is 0.29 eV with the supercell's settings. Unless it is said below, a deep level stays put while those edges move, so its depth changes by that edge's shift.", "The defect is neutral at every Fermi level, with no level in the gap.", "At a charge of 0, it has 6 C at 2.35 to 2.40 Å and 6 Al at 2.87 to 2.90 Å, where Sc had 6 C at 2.42 Å and 6 Al at 2.90 Å."]}, "run_times": {"this_property": ["Our DFT code, r²SCAN single point (14 atoms, 98 k-points): 6 s on 4 vCPUs (AMD EPYC).", "Our DFT code, HSE06 single point (14 atoms, 128 k-points): 22 s on 16 vCPUs (AMD EPYC).", "Our DFT code, r²SCAN single point with band energies (14 atoms, 162 k-points, bands at 4 k-points): 6 s on 4 vCPUs (AMD EPYC).", "Our DFT code, r²SCAN DFPT Γ-point phonons, permittivity and Born charges with their ground state (14 atoms, 128 k-points, 363-point k-mesh for the density and further k-points of its own for the field's response): 25 s on 16 vCPUs (AMD EPYC).", "Our DFT code, r²SCAN DFPT Γ-point phonons with their ground state (14 atoms, 507 k-points): 32 s on 16 vCPUs (AMD EPYC).", "pydefect, finite-size charge corrections, 13 runs: 2 to 9 s each on 4 vCPUs (AMD EPYC), summing to 55 s.", "Its runs, timed or not, include those on the perfect crystal, and any on an element, but not those behind its hull of competing phases."]}}